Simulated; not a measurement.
{"formula": "V2RuPt8", "space_group": "C2/m", "property": "electric field gradients and quadrupole couplings", "method": {"name": "r²SCAN", "program": "dft", "known_error": "These runs use the DFT code's usual PAW data, as the ground state did."}, "notes": ["The gradients are for atoms at rest. Vzz is the tensor's principal value of largest size. A coupling is the size of eQVzz/h, for the isotope's tabulated quadrupole moment Q (Stone, IAEA, INDC(NDS)-0833, 2021). A site's number counts its element's sites in the structure's order.", "Spin–orbit coupling is left out, which can move the gradients at and beside Pt. In our tests it moved some heavy elements' by next to nothing, and Bi's in Bi₂Se₃ by over half.", "The gradients are those of the magnetic state, whose order, uneven filling of the orbitals or slight distortion can give a site a gradient or an asymmetry that the structure's symmetry forbids. Where it makes a site's atoms differ, the largest is given. An NQR line leaves out the hyperfine field of that order, which would split it.", "The remaining notes are on the crystal's structure and ground state.", "The magnetic orders were compared without spin–orbit coupling, which is strong on Ru, and can change which is lowest.", "r²SCAN can give a metal moments that are too large, or that the real one lacks, and can choose the wrong order."], "caution": "Some of these results are doubtful; see the notes after them.", "structure": {"cell": {"a": 14.048, "b": 3.888, "c": 6.202, "beta": 106.07}, "sites": [["V", "4i", 0.2772, 0, 0.356], ["Ru", "2a", 0, 0, 0], ["Pt", "4i", 0.0983, 0, 0.4531], ["Pt", "4i", 0.1815, 0, 0.9136], ["Pt", "4i", 0.357, 0, 0.7993], ["Pt", "4i", 0.4526, 0, 0.2681]], "relaxed_in": "r²SCAN", "starting_structure": "a calculated one from the Alexandria database"}, "values": {"sites": {"V": {"Vzz_1e21_V_per_m2": -1.71, "asymmetry": 0.06, "isotope": "51V", "quadrupole_coupling_size_MHz": 2.15, "highest_NQR_line_MHz": 0.46}, "Ru": {"Vzz_1e21_V_per_m2": -2.14, "asymmetry": 0.37, "isotope": "101Ru", "quadrupole_coupling_size_MHz": 23.8, "highest_NQR_line_MHz": 6.96}, "Pt1": {"Vzz_1e21_V_per_m2": 8.03, "asymmetry": 0.1, "Vzz_axis": "at 49° to its shortest bond (to V)"}, "Pt2": {"Vzz_1e21_V_per_m2": -2.26, "asymmetry": 0.02, "Vzz_axis": "at 58° to its shortest bond (to V)"}, "Pt3": {"Vzz_1e21_V_per_m2": 7.68, "asymmetry": 0.67, "Vzz_axis": "at 29° to its shortest bond (to V)"}, "Pt4": {"Vzz_1e21_V_per_m2": 3.69, "asymmetry": 0.13, "Vzz_axis": "along its bonds to Pt and V"}}}, "ground_state": {"method": "r²SCAN", "program": "dft", "energy_above_hull_meV_per_atom": 65, "magnetic_order": "ferrimagnetic"}, "notes_on_the_results": {"notes": ["By Löwdin's projections in the DFT code, Pt1's d orbitals hold 8.93 electrons, and dxy + dx²−y² − (dxz + dyz)/2 − dz² is −0.01, with z along the axis of Vzz; Pt3's d orbitals hold 8.93 electrons, and dxy + dx²−y² − (dxz + dyz)/2 − dz² is +0.03, with z along the axis of Vzz; Pt4's d orbitals hold 8.95 electrons, and dxy + dx²−y² − (dxz + dyz)/2 − dz² is +0.04, with z along the axis of Vzz. These counts move charge from anions to cations, so they compare only between sites with like neighbours, and to about 0.03 electron. A positive imbalance makes Vzz more positive, but uneven p orbitals, which aren't counted, often outweigh it.", "The gradient at Pt1, Pt2, Pt3 and Pt4 is what is left of large parts that cancel.", "At V and Ru, a coarser mesh of k-points may change the gradient by up to a quarter, or by 0.04 × 10²¹ V/m² where it is small.", "We haven't compared a gradient at Pt1, Pt2, Pt3 and Pt4 with measurement, so the known error doesn't cover it."]}, "run_times": {"this_property": ["r²SCAN single point with electric field gradients (11 atoms, 1,250 k-points, spin-polarised): 3.6 min on 16 vCPUs (Intel Xeon).", "r²SCAN single point with electric field gradients on a coarser k-mesh as a check (11 atoms, 600 k-points, spin-polarised): 1.7 min on 16 vCPUs (Intel Xeon).", "r²SCAN single point (11 atoms, 600 k-points, spin-polarised): 2.6 min on 16 vCPUs (Intel Xeon).", "Together these used 2.1 vCPU-hours."]}}